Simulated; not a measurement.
{"formula": "BeAl2SiN4", "space_group": "I-42m", "property": "effective masses", "method": {"name": "r²SCAN without spin–orbit coupling or phonons, as the bare bands' conductivity masses, averaged over each edge's carriers at 300 K", "program": "The DFT code and BoltzTraP2 26.3.1", "known_error": "In our tests against HSE06 with spin–orbit coupling, r²SCAN's mean masses were 8% off for the electrons of 12 semiconductors and 13% off for the holes of nine, which were mostly too light."}, "notes": ["A carrier's mass is the harmonic mean over directions.", "The distance to the next band is the least at one k-point, among the states within 0.1 eV of the edge.", "The remaining notes are on the crystal's structure and ground state.", "The gap in r²SCAN is typically 20 to 30% too narrow, by our tests."], "values": {"electron_mass_mₑ": 0.38, "electron_masses_by_direction_mₑ": {"in the ab plane": 0.33, "along c": 0.54}, "electron_density_of_states_mass_mₑ": 0.39, "effective_density_of_conduction_states_at_300_K_per_cm3": 6e+18, "conduction_bottom_at": "Γ", "distance_to_the_next_conduction_band_eV": 1.66, "hole_mass_mₑ": 1.3, "hole_masses_by_direction_mₑ": {"in the ab plane": 1.3, "along c": 1.4}, "hole_density_of_states_mass_mₑ": 7.3, "effective_density_of_valence_states_at_300_K_per_cm3": 4.9e+20, "valence_top_at": "Γ", "distance_to_the_next_valence_band_eV": 0.0}, "structure": {"cell": {"a": 4.22, "c": 8.446}, "sites": [["Be", "2a", 0, 0, 0], ["Al", "4d", 0, 0.5, 0.25], ["Si", "2b", 0, 0, 0.5], ["N", "8i", 0.2435, 0.2435, 0.3831]], "relaxed_in": "r²SCAN", "starting_structure": "a calculated one from the Alexandria database"}, "ground_state": {"method": "r²SCAN", "program": "dft", "energy_above_hull_meV_per_atom": 50, "magnetic_order": "none"}, "notes_on_the_results": {"notes": ["Two bands meet at the valence top."]}, "run_times": {"this_property": ["r²SCAN single point with band energies, 7 runs (8 atoms, 128 k-points): from 5 s (bands at 1 k-point) to 14 s (bands at 320 k-points) on 4 vCPUs (AMD EPYC), summing to 65 s.", "BoltzTraP2, band interpolation and Boltzmann transport (8 atoms, 5 bands, 734 irreducible k-points): 47 s on 4 vCPUs (AMD EPYC).", "Together these used 7.5 vCPU-minutes."]}}